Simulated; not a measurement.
{"formula": "C9H12N4S", "space_group": "P-1", "property": "Bader charges", "method": {"name": "r²SCAN+rVV10, with Bader's analysis of the density", "program": "our DFT code", "known_error": "In our tests on over 100 crystals, our DFT code's and VASP's mean charges of an element differed by 0.01 e in the median, and by about 0.3 e at most, in perchlorates, where our DFT code's match a calculation with all the electrons."}, "notes": ["Sites are numbered by element in the order of the structure's list, and are given only where an element's atoms differ by 0.05 e or more.", "A Bader charge is not an oxidation state: in a salt it's usually smaller, and in an alloy it also counts how the atoms share the space.", "Our own script averages the atoms' charges, and gives any maximum of the density on a bond between two like atoms of a non-metal or metalloid to those atoms.", "The remaining notes are on the crystal's structure and ground state.", "In a crystal of molecules, the gap in r²SCAN+rVV10 was typically 35 to 45% narrower than by G₀W₀ in our tests."], "values": {"mean_charges_e": {"C": 0.33, "H": 0.1, "N": -1.04, "S": -0.05}, "charges_of_unlike_sites_e": {"C1": 0.61, "C2": -0.04, "C3": 0.52, "C4": -0.04, "C5": 0.75, "C6": 0.31, "C7": -0.03, "C8": 0.56, "C9": 0.34, "H1": 0.09, "H2": 0.08, "H3": 0.05, "H4": 0.05, "H5": 0.1, "H6": 0.51, "H7": 0.05, "H8": 0.05, "H9": 0.1, "H10": 0.07, "H11": 0.07, "H12": 0.02, "N1": -0.75, "N2": -0.86, "N3": -1.3, "N4": -1.25}, "mean_basin_volumes_Å3": {"C": 9.3, "H": 5.7, "N": 12.7, "S": 30.6}}, "structure": {"cell": {"a": 7.203, "b": 7.361, "c": 9.517, "alpha": 96.87, "beta": 108.99, "gamma": 95.27}, "sites": [["C", "2i", 0.1623, 0.3497, 0.0593], ["C", "2i", 0.1804, 0.0787, 0.8897], ["C", "2i", 0.2087, 0.1629, 0.0364], ["C", "2i", 0.2278, 0.902, 0.8667], ["C", "2i", 0.246, 0.4814, 0.4456], ["C", "2i", 0.2735, 0.1814, 0.5302], ["C", "2i", 0.2957, 0.8125, 0.9906], ["C", "2i", 0.3133, 0.9025, 0.1322], ["C", "2i", 0.3197, 0.4702, 0.7115], ["H", "2i", 0.1063, 0.4116, 0.9584], ["H", "2i", 0.1177, 0.1521, 0.7967], ["H", "2i", 0.1273, 0.1213, 0.4501], ["H", "2i", 0.1773, 0.4824, 0.7279], ["H", "2i", 0.2101, 0.8345, 0.7542], ["H", "2i", 0.2632, 0.2473, 0.2993], ["H", "2i", 0.2931, 0.1286, 0.6351], ["H", "2i", 0.3315, 0.6731, 0.9785], ["H", "2i", 0.3544, 0.8327, 0.2299], ["H", "2i", 0.3888, 0.138, 0.4873], ["H", "2i", 0.4031, 0.6076, 0.7323], ["H", "2i", 0.4034, 0.386, 0.7896], ["N", "2i", 0.1703, 0.4526, 0.1821], ["N", "2i", 0.2271, 0.38, 0.3098], ["N", "2i", 0.2742, 0.0746, 0.156], ["N", "2i", 0.2891, 0.3825, 0.5595], ["S", "2i", 0.2187, 0.7066, 0.4663]], "relaxed_in": "r²SCAN+rVV10", "starting_structure": "a measured one from the Crystallography Open Database"}, "ground_state": {"method": "r²SCAN+rVV10", "program": "our DFT code", "energy_above_hull_meV_per_atom": 228, "magnetic_order": "none"}, "run_times": {"this_property": ["Our DFT code, r²SCAN+rVV10 single point with Bader charges (52 atoms, 100 k-points): 31 s on 16 vCPUs (AMD EPYC)."]}}